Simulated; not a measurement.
{"formula": "Cs2Ti2O5", "space_group": "C2/m", "property": "band gap", "method": {"name": "HSE06, without phonons or spin–orbit coupling, but for the values that name the coupling", "program": "dft"}, "notes": ["Coordinates of k are in the reciprocal axes of the conventional cell."], "structure": {"cell": {"a": 11.406, "b": 3.847, "c": 7.511, "beta": 101.28}, "sites": [["Cs", "4i", 0.3958, 0, 0.6508], ["Ti", "4i", 0.1466, 0, 0.9183], ["O", "2a", 0, 0, 0], ["O", "4i", 0.1189, 0, 0.6854], ["O", "4i", 0.3216, 0, 0.019]], "relaxed_in": "r²SCAN", "starting_structure": "a calculated one, made by putting other elements into a structure from the Materials Project or the Crystallography Open Database and relaxing it with the learned potential PET-OMat"}, "values": {"band_gap_eV": 5.17, "gap_type": "direct", "valence_top_at": "Γ", "conduction_bottom_at": "Γ", "least_direct_gap_eV": 5.17, "band_gap_with_spin_orbit_eV": 5.17}, "ground_state": {"method": "r²SCAN", "program": "dft", "energy_above_hull_meV_per_atom": 0, "band_gap_eV": 3.91, "magnetic_order": "none"}, "notes_on_the_results": {"notes": ["The conduction bands are as low at the zone-boundary point k = (0, 0, 0.5), to within 0.01 eV.", "Spin–orbit coupling doesn't change the gap in r²SCAN on this structure, and so is taken not to change HSE06's."], "on_the_method": {"known_error": "In our tests on 35 oxides of early transition metals to which it gave over 4 eV, HSE06's gap was always wider than the measured one, mostly an edge of absorption, by 1.0 eV on average."}}, "run_times": {"this_property": ["HSE06 single point with band energies (9 atoms, 36 k-points, bands at 5 k-points): 15 s on 16 vCPUs (AMD EPYC).", "r²SCAN+SOC single point with band energies (9 atoms, 60 k-points, with a search for the band edges over many further k-points): 9 s on 16 vCPUs (AMD EPYC).", "Together these used 6.4 vCPU-minutes.", "Of these, the runs added for a study of the band edges with spin–orbit coupling (methods run: r²SCAN+SOC) used 2.4 vCPU-minutes.", "A calculation may also rest on runs that weren't added for it."]}}